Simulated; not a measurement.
{"molecule": "ZnMe2", "what": "How dimethylzinc ionises, takes up an electron and breaks into ions, in the gas", "formula": "C2H6Zn", "ligands": {"Me": "methyl"}, "about": "Each species is calculated as one molecule in vacuum, in its lowest form found. Molecules are chosen to fill series, and some have never been made.", "series": ["The ions of MMe2, in the gas", "The ions of ZnMeX, in the gas", "The ions of ZnX2, in the gas", "The ions of ZnCp₂₋ₙMeₙ, in the gas", "The ions of Zn(allyl)₂₋ₙMeₙ, in the gas", "The ions of ZnH₂₋ₙMeₙ, in the gas", "The ions of ZnMe₂₋ₙEtₙ, in the gas", "The ions of ZnMe₂₋ₙ(iPr)ₙ, in the gas", "The ions of ZnMe₂₋ₙ(tBu)ₙ, in the gas", "The ions of ZnMe₂₋ₙ(CF3)ₙ, in the gas", "The ions of ZnMe₂₋ₙ(vinyl)ₙ, in the gas", "The ions of ZnMe₂₋ₙPhₙ, in the gas", "The ions of ZnMe₂₋ₙ(SiH3)ₙ, in the gas", "The ions of ZnMe₂₋ₙ(SiMe3)ₙ, in the gas", "The ions of ZnMe₂₋ₙFₙ, in the gas", "The ions of ZnMe₂₋ₙClₙ, in the gas", "The ions of ZnMe₂₋ₙBrₙ, in the gas", "The ions of ZnMe₂₋ₙIₙ, in the gas", "The ions of ZnMe₂₋ₙ(NCO)ₙ, in the gas", "The ions of ZnMe₂₋ₙ(NH2)ₙ, in the gas", "The ions of ZnMe₂₋ₙ(NHMe)ₙ, in the gas", "The ions of ZnMe₂₋ₙ(NHtBu)ₙ, in the gas", "The ions of ZnMe₂₋ₙ(NMe2)ₙ, in the gas", "The ions of ZnMe₂₋ₙ(NEtMe)ₙ, in the gas", "The ions of ZnMe₂₋ₙ(NEt2)ₙ, in the gas", "The ions of ZnMe₂₋ₙ(OH)ₙ, in the gas", "The ions of ZnMe₂₋ₙ(OMe)ₙ, in the gas", "The ions of ZnMe₂₋ₙ(OEt)ₙ, in the gas", "The ions of ZnMe₂₋ₙ(OiPr)ₙ, in the gas", "The ions of ZnMe₂₋ₙ(OtBu)ₙ, in the gas", "The ions of ZnMe₂₋ₙ(OSiMe3)ₙ, in the gas", "The ions of ZnMe₂₋ₙ(SH)ₙ, in the gas", "The ions of ZnMe₂₋ₙ(SMe)ₙ, in the gas", "The ions of ZnMe₂₋ₙ(O2CH)ₙ, in the gas", "The ions of ZnMe₂₋ₙ(OAc)ₙ, in the gas", "The ions of ZnMe₂₋ₙ(Me-amd)ₙ, in the gas", "The ions of ZnMe₂₋ₙ(dmae)ₙ, in the gas", "The ions of ZnMe₂₋ₙ(dmp)ₙ, in the gas", "Ions by the loss of Me from MMe2, in the gas", "Ions by the loss of Me from ZnMeX, in the gas", "Ions by the loss of X from ZnMeX, in the gas", "Ions by the loss of X from ZnX2, in the gas"], "method": {"program": "PySCF 2.15.1, with density fitting. Our own code converges most of its orbitals, by direct minimisation, moves the atoms, and does some of its sums in a faster order.", "structures": "Relaxed in ωB97X-D3(BJ) and def2-TZVP (def2-SVP on C and H past 12 atoms), with core potentials beyond Kr, and with diffuse s and p functions for an anion. Differences of its forces gave the harmonic vibrations. Hirshfeld's charges and spins rest on spherical, spin-restricted Hartree–Fock atoms in their ground configurations, with fractional fillings.", "search": "A neutral's shapes, conformers and spins were searched with the learned potential OrbMol-v2, and then with DFT. Each ion was relaxed in its likely spins, first in def2-SVP, from the neutral's structure, from forms that the potential proposed and, with up to 8 atoms, from stretched and bent ones. It's the lowest form that any start reached, even if its bonds changed. Other isomers weren't searched for, and may lie lower.", "energies": "Differences of single points on those structures, with all electrons and scalar relativity (X2C), in x2c-TZVPPall with diffuse s, p and d functions (on H, x2c-TZVPall with a diffuse s). Each electronic state is the lowest found in ωB97X-D3(BJ), and the other methods start from it. Open shells are unrestricted, and so is a singlet where that was found to lower it. The main method is ωB97M-V, whose VV10 term is added after convergence, and B2GP-PLYP is a double hybrid. Each species has the spin that is lowest in ωB97M-V, unless all three other functionals put another lower. PBE0, and r²SCAN more so, tend to spread a hole or an extra electron too widely, which makes such ions too stable. An anion counts only if it holds its electron, in ωB97M-V and at its own structure, since the energy of one that doesn't depends on the basis.", "CCSD(T)": "On BHandHLYP's determinant of the same state, in x2c-QZVPPall with diffuse s to f functions (on H, x2c-TZVPPall with diffuse s and p). The empty orbitals are cut to the natural ones with fillings over about 10⁻⁴, and MP2 adds the rest. The valence is correlated, with the outer core of groups 1 to 12 and the filled d shell of groups 13 and 14. It isn't extrapolated to a complete basis.", "shared_terms": "Every method's value includes the same spin–orbit shift, from two-component X2C with Boettger's screening, in a split-valence basis, with 30% exact and 70% non-collinear Slater exchange, whose spin part is scaled where a transition metal's spin would otherwise change. In tests that scaling itself lowered a state by up to 0.14 eV (2% of an ionisation energy), and which states had it isn't recorded. The shift can also miss much of a degenerate level's lowering, which matters most in small radicals of heavy metals. Adiabatic values and thresholds are for 0 K, with the same unscaled zero-point energies. Vertical ones have none. An affinity is positive where the anion lies below the neutral.", "neutrals_whose_search_was_refined_in_PBE0-D3(BJ)_in_dft": ["ZnMe2", "ZnMe", "CH3"]}, "checks_against_measurements": ["On 58 measured vertical ionisation energies of main-group molecules (all closed-shell, and mostly halides, hydrides and organics), ωB97M-V is off by a mean of 0.14 eV (1.3%), which passes the limit of 3% that was set beforehand, as do its trends. Its mean signed error is -0.7%, and its largest is 0.64 eV. Its differences between related molecules are 8% off, and 123 of the 123 that are clearly not zero have the right sign. The other methods' mean errors are PBE0-D3(BJ) 2.6% on 58, r²SCAN-D4 3.9% on 58, B2GP-PLYP-D3(BJ) 1.5% on 58, CCSD(T) 0.8% on 57.", "On 34 measured adiabatic ionisation energies of main-group molecules (mostly small hydrides, halides and alkyls, and none of Ga, In, Sn or Zn), ωB97M-V is off by a mean of 0.16 eV (1.6%), which passes the limit of 3% that was set beforehand, as do its trends. It had no case like this one, so this counts as unchecked.", "On 16 measured thresholds of dissociative ionisation (of halomethanes, three hydrides and three carbonyls), ωB97M-V is off by a mean of 0.25 eV (2.1%), which passes the limit of 3% that was set beforehand, as do its trends. It had no case like this one, so this counts as unchecked.", "Vertical affinities and the other thresholds have no check of their own."], "check_of_the_search": "120 of these molecules, of up to 25 atoms, were drawn at random and calculated again from other starts, with twice the search. Of 63 main-group ones, 59 kept their ionisation energies and adiabatic affinity within 0.05 eV (about 0.5% of an ionisation energy), and in 1 a value changed by over 0.2 eV or only one search found the ion. Of 57 with a transition metal, 54 kept their ionisation energies and adiabatic affinity within 0.05 eV (about 0.5% of an ionisation energy), and in none a value changed by over 0.2 eV or only one search found the ion.", "check_in_a_second_code": "Psi4 1.11 repeated ωB97M-V's single points for 56 small molecules drawn at random, from its own first guess and with no search for the electronic state. Of 99 adiabatic ionisation energies and affinities, 88 agree within 0.02 eV (about 0.2% of an ionisation energy, or 1% of an affinity), and 9 differ by over 0.1 eV. In 8 of those Psi4's total energies are the higher, as they would be if it stopped in a higher state. The median difference is 0.3 meV. ", "ionisation": {"vertical_ionisation_energy": {"eV": {"ωB97M-V": 9.5, "PBE0-D3(BJ)": 9.26, "r²SCAN-D4": 9.19, "B2GP-PLYP-D3(BJ)": 9.39, "CCSD(T)": 9.48}, "agreement": "They agree on its sign, and span 0.31 eV (3% of ωB97M-V's).", "of_which_eV": {"spin–orbit": 0.0}}, "adiabatic_ionisation_energy": {"eV": {"ωB97M-V": 9.04, "PBE0-D3(BJ)": 8.81, "r²SCAN-D4": 8.74, "B2GP-PLYP-D3(BJ)": 8.92, "CCSD(T)": 9.0}, "agreement": "They agree on its sign, and span 0.30 eV (3% of ωB97M-V's).", "of_which_eV": {"zero-point": -0.06, "spin–orbit": 0.0}}, "the_ion's_relaxation_from_the_neutral's_structure_in_ωB97M-V_eV": -0.41, "the_orbital_that_is_emptied_in_ωB97M-V": {"percent_on": {"C 2p": 88, "C 2s": 6, "beyond the free atoms' filled and partly filled shells": 5}, "rms_radius_Å": 2.0, "without_that_electron_it_is_a": "doublet"}}, "attachment": {"notes": ["At the neutral's structure, ZnMe2⁻ isn't bound in these calculations, so no vertical affinity is given.", "No form of ZnMe2⁻ was found that holds its electron and lies less than 1 eV above ZnMe2, in ωB97X-D3(BJ) and without zero-point energy."]}, "breaking": {"a_threshold_is": "The least energy that an electron has to bring, for two parts at rest in their lowest forms. An ion can appear later than that, since no barrier or rate of breaking is calculated, and attachment happens only at the molecule's resonances, which aren't calculated either. A negative threshold means that the step gives out energy. To break a bond into neutrals or an ion pair, an electron usually has to excite the molecule first, which can take several eV more than the energy given. Only the breaks that are listed were calculated, and another, such as one within a ligand or the loss of H2 or HX, may need less.", "breaks": [{"parts": [{"species": "ZnMe", "name": "methylzinc", "spins": {"ZnMe": "doublet", "ZnMe⁺": "singlet", "ZnMe⁻": "singlet"}, "in_ωB97M-V_eV": {"adiabatic ionisation energy": 7.25, "adiabatic electron affinity": 0.81}}, {"species": "CH3", "name": "methyl radical", "spins": {"CH3": "doublet", "CH3⁺": "singlet", "CH3⁻": "singlet"}, "in_ωB97M-V_eV": {"adiabatic ionisation energy": 9.74, "adiabatic electron affinity": 0.05}}], "thresholds": [{"bond dissociation energy at 0 K": "ZnMe2 → ZnMe + CH3", "eV": {"ωB97M-V": 3.18, "PBE0-D3(BJ)": 3.05, "r²SCAN-D4": 2.94, "B2GP-PLYP-D3(BJ)": 3.08, "CCSD(T)": 3.23}, "agreement": "They agree on its sign, and span 0.29 eV (9% of ωB97M-V's).", "of_which_eV": {"zero-point": -0.18, "spin–orbit": 0.0}}, {"dissociative ionisation": "e⁻ + ZnMe2 → ZnMe⁺ + CH3 + 2 e⁻", "eV": {"ωB97M-V": 10.43, "PBE0-D3(BJ)": 10.35, "r²SCAN-D4": 10.38, "B2GP-PLYP-D3(BJ)": 10.31, "CCSD(T)": 10.47}, "agreement": "They agree on its sign, and span 0.16 eV (2% of ωB97M-V's).", "of_which_eV": {"zero-point": -0.14, "spin–orbit": 0.0}, "dissociation_energy_of_ZnMe2⁺_into_these_in_ωB97M-V_eV": 1.4}, {"dissociative ionisation": "e⁻ + ZnMe2 → ZnMe + CH3⁺ + 2 e⁻", "eV": {"ωB97M-V": 12.92, "PBE0-D3(BJ)": 13.04, "r²SCAN-D4": 13.09, "B2GP-PLYP-D3(BJ)": 12.85, "CCSD(T)": 13.04}, "agreement": "They agree on its sign, and span 0.24 eV (2% of ωB97M-V's).", "of_which_eV": {"zero-point": -0.13, "spin–orbit": 0.0}, "dissociation_energy_of_ZnMe2⁺_into_these_in_ωB97M-V_eV": 3.88}, {"dissociative attachment": "e⁻ + ZnMe2 → ZnMe⁻ + CH3", "eV": {"ωB97M-V": 2.37, "PBE0-D3(BJ)": 2.3, "r²SCAN-D4": 2.21, "B2GP-PLYP-D3(BJ)": 2.31, "CCSD(T)": 2.38}, "agreement": "They agree on its sign, and span 0.17 eV (7% of ωB97M-V's).", "of_which_eV": {"zero-point": -0.23, "spin–orbit": 0.0}}, {"dissociative attachment": "e⁻ + ZnMe2 → ZnMe + CH3⁻", "eV": {"ωB97M-V": 3.13, "PBE0-D3(BJ)": 3.12, "r²SCAN-D4": 3.07, "B2GP-PLYP-D3(BJ)": 3.13, "CCSD(T)": 3.18}, "agreement": "They agree on its sign, and span 0.11 eV (4% of ωB97M-V's).", "of_which_eV": {"zero-point": -0.21, "spin–orbit": 0.0}}, {"ion pair": "e⁻ + ZnMe2 → ZnMe⁺ + CH3⁻ + e⁻", "eV": {"ωB97M-V": 10.38, "PBE0-D3(BJ)": 10.42, "r²SCAN-D4": 10.51, "B2GP-PLYP-D3(BJ)": 10.36, "CCSD(T)": 10.42}, "agreement": "They agree on its sign, and span 0.15 eV (1% of ωB97M-V's).", "of_which_eV": {"zero-point": -0.17, "spin–orbit": 0.0}}]}], "notes": ["In ωB97M-V the lowest dissociative ionisation here is e⁻ + ZnMe2 → ZnMe⁺ + CH3 + 2 e⁻, at 10.43 eV. It's the lowest in the other methods too.", "In ωB97M-V the lowest dissociative attachment here is e⁻ + ZnMe2 → ZnMe⁻ + CH3, at 2.37 eV. It's the lowest in the other methods too."]}, "structures": [{"species": "ZnMe2", "spin": "singlet", "in_ωB97X-D3(BJ)": {"parts": [{"part": "Zn", "count": 1, "Hirshfeld_charge_e": 0.5}, {"part": "Me", "count": 2, "distances_Å": {"Zn–C": 1.943}, "Hirshfeld_charge_e": -0.25}], "angles_degrees": {"C–Zn–C": [180]}, "zero_point_energy_eV": 1.925, "atoms_Å": "Zn 0.000 0.000 0.000; C 0.204 0.796 -1.761; H 0.842 1.684 -1.725; H 0.658 0.092 -2.465; H -0.762 1.099 -2.175; C -0.204 -0.795 1.762; H -1.202 -0.606 2.170; H -0.062 -1.879 1.727; H 0.525 -0.388 2.468"}}, {"species": "ZnMe2⁺", "spin": "doublet", "⟨S²⟩_in_ωB97M-V": 0.78, "starts_relaxed": {"by the learned potential": 12, "by DFT": 2}, "in_ωB97X-D3(BJ)": {"parts": [{"part": "Zn", "count": 1, "Hirshfeld_charge_e": 0.65, "Hirshfeld_spin": 0.05}, {"part": "Me", "count": 2, "distances_Å": {"Zn–C": 2.048}, "Hirshfeld_charge_e": 0.17, "Hirshfeld_spin": 0.47}], "angles_degrees": {"C–Zn–C": [180]}, "zero_point_energy_eV": 1.869, "atoms_Å": "Zn 0.000 0.000 0.000; C 0.209 0.818 -1.866; H 0.616 1.805 -1.649; H 0.895 0.127 -2.353; H -0.811 0.807 -2.246; C -0.210 -0.821 1.873; H -1.117 -0.342 2.237; H -0.296 -1.884 1.653; H 0.712 -0.517 2.365"}}], "run_times": ["ωB97X-D3(BJ) relaxations of a neutral species, with its vibrations, and its single points in four functionals and with spin–orbit coupling, and its ions at that structure, its Hartree–Fock orbitals and its dipole in small fields, in PySCF, 3 runs (4 to 9 atoms): 35 to 308 s each on 4 vCPUs (AMD EPYC).", "CCSD(T) in a quadruple-zeta basis, in PySCF, 3 runs (9 atoms): 108 to 294 s each on 16 vCPUs (AMD EPYC).", "search over the ions' shapes, conformers and spins, with the learned potential OrbMol-v2, 3 runs (4 to 9 atoms): 16 to 24 s each on 4 vCPUs (AMD EPYC).", "ωB97X-D3(BJ) relaxations of a cation, with its vibrations, and its single points in four functionals and with spin–orbit coupling, in PySCF, 3 runs (4 to 9 atoms): 17 to 369 s each on 4 vCPUs (AMD EPYC).", "ωB97X-D3(BJ) relaxations of an anion, in PySCF (9 atoms): 110 s on 4 vCPUs (AMD EPYC).", "CCSD(T) in a quadruple-zeta basis, in PySCF, 6 runs (5 atoms): 27 to 165 s each on 8 vCPUs (AMD EPYC, Intel Xeon).", "ωB97X-D3(BJ) relaxations of an anion, with its vibrations, and its single points in four functionals and with spin–orbit coupling, in PySCF, 2 runs (4 to 5 atoms): 29 to 119 s each on 4 vCPUs (AMD EPYC).", "CCSD(T) in a quadruple-zeta basis, in PySCF, 3 runs (4 atoms): 9 to 14 s each on 4 vCPUs (AMD EPYC)."]}